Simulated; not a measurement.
{"material": "amorphous BeHfO₃ on GaN", "family": "amorphous insulators on GaN and silicon carbide", "design": {"channel": "GaN", "host": "Be", "guest": "Hf", "share": 0.5, "nitrogen": 0}, "what": "one periodic stack of amorphous BeHfO₃ and GaN(0001), with two interfaces", "formula": "Be24Ga120Hf24H18N120O81", "method": "Quenched from the melt with the learned potential PET-MAD, and partly relaxed in r²SCAN with the channel's inner planes held. The barriers use this stack's line-up, HSE06 edges for the channel, and dielectric-dependent PBE0 edges for the vibrating glass. The channel is two mirrored halves, whose backs are capped with hydrogen and face each other across a gap.", "check_against_measurements": {"summary": "Barriers for holes were compared with 18 photoemission values from three groups, mostly of simple oxides on GaN. A change of insulator within one group's values was 0.63 eV off, against 1.03 eV for predicting no change, but among the metal oxides alone it was hardly better than predicting no change. Barriers for electrons failed the same check (1.6 eV off, no better than no change), and oxynitrides, the interface's own dipole and the other properties are unchecked.", "properties": {"barrier for holes": {"bar": "missed, with an error in a change of 0.63 eV, where 0.5 was allowed and predicting no change gives 1.03", "least_change_taken_as_resolved": "0.65 eV"}}, "failed": {"barrier for electrons": "an error in a change of 1.63 eV, against a bar of 0.50 and 1.60 for predicting no change"}}, "known_limit": "Against 12 measured cases on GaN and SiC, ten of this method's conduction edges were within about 0.8 eV, as often high as low. MgO's was about 3 eV too low, and that of an oxide of Al and Ti 1.5 eV too high. So a change in the barrier for electrons between insulators was no better than predicting none.", "caveats": ["By our own rule, a cell is partly crystallised if its cations' strongest Bragg peak is over half a perfect crystal's. Glassy ones have 0.15 to 0.4 of it, and some lie between.", "The hybrid's gaps of these glasses can miss those of real films by about 2 eV either way. Silica's is 9.9 eV against a measured 8.9 (Afanas'ev and Stesmans, 2000), and MgO's barriers on GaN are 2.3 eV for holes and 0.1 for electrons, against a measured 1.2 and 2.8 (Supardan and colleagues, 2019)."], "against_photoemission": "This very pair wasn't compared. In the check's HfO₂ on GaN, the barrier for holes is 0.31 eV above the median of 2 series of measurements (whose values span 1.3 eV). This design may miss by another amount.", "quench_ps": 13.8, "partly_crystallised": false, "strongest_bragg_peak_of_the_cations": 0.262, "barriers_ev": {"electrons": 1.94, "holes": 1.45}, "r2scan_gap_at_one_k_point_ev": 2.38, "largest_force_left_ev_angstrom": 0.111, "structure_from_learned_potential": {"lattice_angstrom": [[9.567, 5.524, 0.0], [-9.567, 5.524, 0.0], [0.0, 0.0, 44.336]], "sites_fractional": [["Ga", 1.0, 0.4979, 0.6329], ["Ga", 0.1694, 0.8273, 0.6317], ["Ga", 0.9943, 0.9938, 0.6342], ["Ga", 0.16, 0.3208, 0.6331], ["Ga", 0.3281, 0.6591, 0.6314], ["Ga", 0.3257, 0.1512, 0.6287], ["Ga", 0.4955, 0.4869, 0.6342], ["Ga", 0.6614, 0.8252, 0.6316], ["Ga", 0.5044, 0.998, 0.6332], ["Ga", 0.6604, 0.3288, 0.6316], ["Ga", 0.8324, 0.6614, 0.6314], ["Ga", 0.8323, 0.1635, 0.6343], ["N", 0.1644, 0.6606, 0.6167], ["N", 0.3377, 0.9914, 0.6169], ["N", 0.1594, 0.1563, 0.6168], ["N", 0.3296, 0.4902, 0.6196], ["N", 0.4961, 0.8273, 0.6182], ["N", 0.4926, 0.3242, 0.6175], ["N", 0.6602, 0.6568, 0.6184], ["N", 0.8282, 0.9952, 0.6188], ["N", 0.6688, 0.1658, 0.6184], ["N", 0.8308, 0.4937, 0.6185], ["N", 0.0019, 0.8314, 0.6189], ["N", 0.9983, 0.3297, 0.6191], ["Ga", 0.1664, 0.666, 0.5736], ["Ga", 0.3343, 0.9984, 0.5735], ["Ga", 0.1649, 0.1654, 0.5737], ["Ga", 0.3331, 0.4984, 0.5748], ["Ga", 0.4994, 0.8331, 0.5743], ["Ga", 0.4994, 0.333, 0.5738], ["Ga", 0.6654, 0.6651, 0.5743], ["Ga", 0.8331, 0.0, 0.5746], ["Ga", 0.6673, 0.1664, 0.5744], ["Ga", 0.8335, 0.4991, 0.5743], ["Ga", 0.0009, 0.8342, 0.5746], ["Ga", 0.9998, 0.3329, 0.5748], ["N", 0.0, 0.5, 0.5598], ["N", 0.1667, 0.8333, 0.5598], ["N", 0.0, 0.0, 0.5598], ["N", 0.1667, 0.3333, 0.5598], ["N", 0.3333, 0.6667, 0.5598], ["N", 0.3333, 0.1667, 0.5598], ["N", 0.5, 0.5, 0.5598], ["N", 0.6667, 0.8333, 0.5598], ["N", 0.5, 0.0, 0.5598], ["N", 0.6667, 0.3333, 0.5598], ["N", 0.8333, 0.6667, 0.5598], ["N", 0.8333, 0.1667, 0.5598], ["Ga", 0.0, 0.5, 0.5157], ["Ga", 0.1667, 0.8333, 0.5157], ["Ga", 0.0, 0.0, 0.5157], ["Ga", 0.1667, 0.3333, 0.5157], ["Ga", 0.3333, 0.6667, 0.5157], ["Ga", 0.3333, 0.1667, 0.5157], ["Ga", 0.5, 0.5, 0.5157], ["Ga", 0.6667, 0.8333, 0.5157], ["Ga", 0.5, 0.0, 0.5157], ["Ga", 0.6667, 0.3333, 0.5157], ["Ga", 0.8333, 0.6667, 0.5157], ["Ga", 0.8333, 0.1667, 0.5157], ["N", 0.1667, 0.6667, 0.5012], ["N", 0.3333, 1.0, 0.5012], ["N", 0.1667, 0.1667, 0.5012], ["N", 0.3333, 0.5, 0.5012], ["N", 0.5, 0.8333, 0.5012], ["N", 0.5, 0.3333, 0.5012], ["N", 0.6667, 0.6667, 0.5012], ["N", 0.8333, 1.0, 0.5012], ["N", 0.6667, 0.1667, 0.5012], ["N", 0.8333, 0.5, 0.5012], ["N", 0.0, 0.8333, 0.5012], ["N", 1.0, 0.3333, 0.5012], ["Ga", 0.1667, 0.6667, 0.4571], ["Ga", 0.3333, 1.0, 0.4571], ["Ga", 0.1667, 0.1667, 0.4571], ["Ga", 0.3333, 0.5, 0.4571], ["Ga", 0.5, 0.8333, 0.4571], ["Ga", 0.5, 0.3333, 0.4571], ["Ga", 0.6667, 0.6667, 0.4571], ["Ga", 0.8333, 1.0, 0.4571], ["Ga", 0.6667, 0.1667, 0.4571], ["Ga", 0.8333, 0.5, 0.4571], ["Ga", 0.0, 0.8333, 0.4571], ["Ga", 1.0, 0.3333, 0.4571], ["N", 0.0, 0.5, 0.4427], ["N", 0.1667, 0.8333, 0.4427], ["N", 0.0, 0.0, 0.4427], ["N", 0.1667, 0.3333, 0.4427], ["N", 0.3333, 0.6667, 0.4427], ["N", 0.3333, 0.1667, 0.4427], ["N", 0.5, 0.5, 0.4427], ["N", 0.6667, 0.8333, 0.4427], ["N", 0.5, 0.0, 0.4427], ["N", 0.6667, 0.3333, 0.4427], ["N", 0.8333, 0.6667, 0.4427], ["N", 0.8333, 0.1667, 0.4427], ["Ga", 0.0, 0.5, 0.3985], ["Ga", 0.1667, 0.8333, 0.3985], ["Ga", 0.0, 0.0, 0.3985], ["Ga", 0.1667, 0.3333, 0.3985], ["Ga", 0.3333, 0.6667, 0.3985], ["Ga", 0.3333, 0.1667, 0.3985], ["Ga", 0.5, 0.5, 0.3985], ["Ga", 0.6667, 0.8333, 0.3985], ["Ga", 0.5, 0.0, 0.3985], ["Ga", 0.6667, 0.3333, 0.3985], ["Ga", 0.8333, 0.6667, 0.3985], ["Ga", 0.8333, 0.1667, 0.3985], ["N", 0.1667, 0.6667, 0.3841], ["N", 0.3333, 1.0, 0.3841], ["N", 0.1667, 0.1667, 0.3841], ["N", 0.3333, 0.5, 0.3841], ["N", 0.5, 0.8333, 0.3841], ["N", 0.5, 0.3333, 0.3841], ["N", 0.6667, 0.6667, 0.3841], ["N", 0.8333, 1.0, 0.3841], ["N", 0.6667, 0.1667, 0.3841], ["N", 0.8333, 0.5, 0.3841], ["N", 0.0, 0.8333, 0.3841], ["N", 1.0, 0.3333, 0.3841], ["H", 0.3333, 1.0, 0.3611], ["H", 0.1667, 0.1667, 0.3611], ["H", 0.3333, 0.5, 0.3611], ["H", 0.5, 0.8333, 0.3611], ["H", 0.6667, 0.6667, 0.3611], ["H", 0.6667, 0.1667, 0.3611], ["H", 0.8333, 0.5, 0.3611], ["H", 0.0, 0.8333, 0.3611], ["H", 1.0, 0.3333, 0.3611], ["Ga", 0.9966, 0.4957, 0.9976], ["Ga", 0.1804, 0.8415, 0.9969], ["Ga", 0.0121, 0.0091, 0.9969], ["Ga", 0.1796, 0.3407, 0.0007], ["Ga", 0.3381, 0.6708, 0.9998], ["Ga", 0.3393, 0.1745, 0.9997], ["Ga", 0.5076, 0.5063, 0.0047], ["Ga", 0.6697, 0.8349, 0.998], ["Ga", 0.5121, 0.0044, 0.0017], ["Ga", 0.6614, 0.3285, 0.0044], ["Ga", 0.8398, 0.6691, 1.0], ["Ga", 0.845, 0.1715, 0.0004], ["N", 0.1647, 0.6669, 0.0119], ["N", 0.3433, 0.0072, 0.0139], ["N", 0.1718, 0.1705, 0.015], ["N", 0.3386, 0.5078, 0.016], ["N", 0.5065, 0.8356, 0.015], ["N", 0.5001, 0.3353, 0.0171], ["N", 0.6772, 0.6752, 0.0148], ["N", 0.8401, 0.9999, 0.0128], ["N", 0.678, 0.1697, 0.0158], ["N", 0.8344, 0.4996, 0.0151], ["N", 0.0098, 0.8395, 0.0113], ["N", 0.0096, 0.3389, 0.0138], ["Ga", 0.1656, 0.6667, 0.0572], ["Ga", 0.3342, 0.0009, 0.058], ["Ga", 0.167, 0.1667, 0.0585], ["Ga", 0.333, 0.501, 0.0593], ["Ga", 0.5011, 0.8332, 0.0586], ["Ga", 0.499, 0.3326, 0.0601], ["Ga", 0.669, 0.6691, 0.0588], ["Ga", 0.8343, 0.9994, 0.0575], ["Ga", 0.6683, 0.1665, 0.0594], ["Ga", 0.8343, 0.5004, 0.0586], ["Ga", 0.002, 0.8351, 0.0571], ["Ga", 0.0014, 0.3347, 0.0582], ["N", 0.0, 0.5, 0.073], ["N", 0.1667, 0.8333, 0.073], ["N", 0.0, 0.0, 0.073], ["N", 0.1667, 0.3333, 0.073], ["N", 0.3333, 0.6667, 0.073], ["N", 0.3333, 0.1667, 0.073], ["N", 0.5, 0.5, 0.073], ["N", 0.6667, 0.8333, 0.073], ["N", 0.5, 0.0, 0.073], ["N", 0.6667, 0.3333, 0.073], ["N", 0.8333, 0.6667, 0.073], ["N", 0.8333, 0.1667, 0.073], ["Ga", 0.0, 0.5, 0.1172], ["Ga", 0.1667, 0.8333, 0.1172], ["Ga", 0.0, 0.0, 0.1172], ["Ga", 0.1667, 0.3333, 0.1172], ["Ga", 0.3333, 0.6667, 0.1172], ["Ga", 0.3333, 0.1667, 0.1172], ["Ga", 0.5, 0.5, 0.1172], ["Ga", 0.6667, 0.8333, 0.1172], ["Ga", 0.5, 0.0, 0.1172], ["Ga", 0.6667, 0.3333, 0.1172], ["Ga", 0.8333, 0.6667, 0.1172], ["Ga", 0.8333, 0.1667, 0.1172], ["N", 0.1667, 0.6667, 0.1316], ["N", 0.3333, 1.0, 0.1316], ["N", 0.1667, 0.1667, 0.1316], ["N", 0.3333, 0.5, 0.1316], ["N", 0.5, 0.8333, 0.1316], ["N", 0.5, 0.3333, 0.1316], ["N", 0.6667, 0.6667, 0.1316], ["N", 0.8333, 1.0, 0.1316], ["N", 0.6667, 0.1667, 0.1316], ["N", 0.8333, 0.5, 0.1316], ["N", 0.0, 0.8333, 0.1316], ["N", 1.0, 0.3333, 0.1316], ["Ga", 0.1667, 0.6667, 0.1757], ["Ga", 0.3333, 1.0, 0.1757], ["Ga", 0.1667, 0.1667, 0.1757], ["Ga", 0.3333, 0.5, 0.1757], ["Ga", 0.5, 0.8333, 0.1757], ["Ga", 0.5, 0.3333, 0.1757], ["Ga", 0.6667, 0.6667, 0.1757], ["Ga", 0.8333, 1.0, 0.1757], ["Ga", 0.6667, 0.1667, 0.1757], ["Ga", 0.8333, 0.5, 0.1757], ["Ga", 0.0, 0.8333, 0.1757], ["Ga", 1.0, 0.3333, 0.1757], ["N", 0.0, 0.5, 0.1902], ["N", 0.1667, 0.8333, 0.1902], ["N", 0.0, 0.0, 0.1902], ["N", 0.1667, 0.3333, 0.1902], ["N", 0.3333, 0.6667, 0.1902], ["N", 0.3333, 0.1667, 0.1902], ["N", 0.5, 0.5, 0.1902], ["N", 0.6667, 0.8333, 0.1902], ["N", 0.5, 0.0, 0.1902], ["N", 0.6667, 0.3333, 0.1902], ["N", 0.8333, 0.6667, 0.1902], ["N", 0.8333, 0.1667, 0.1902], ["Ga", 0.0, 0.5, 0.2343], ["Ga", 0.1667, 0.8333, 0.2343], ["Ga", 0.0, 0.0, 0.2343], ["Ga", 0.1667, 0.3333, 0.2343], ["Ga", 0.3333, 0.6667, 0.2343], ["Ga", 0.3333, 0.1667, 0.2343], ["Ga", 0.5, 0.5, 0.2343], ["Ga", 0.6667, 0.8333, 0.2343], ["Ga", 0.5, 0.0, 0.2343], ["Ga", 0.6667, 0.3333, 0.2343], ["Ga", 0.8333, 0.6667, 0.2343], ["Ga", 0.8333, 0.1667, 0.2343], ["N", 0.1667, 0.6667, 0.2488], ["N", 0.3333, 1.0, 0.2488], ["N", 0.1667, 0.1667, 0.2488], ["N", 0.3333, 0.5, 0.2488], ["N", 0.5, 0.8333, 0.2488], ["N", 0.5, 0.3333, 0.2488], ["N", 0.6667, 0.6667, 0.2488], ["N", 0.8333, 1.0, 0.2488], ["N", 0.6667, 0.1667, 0.2488], ["N", 0.8333, 0.5, 0.2488], ["N", 0.0, 0.8333, 0.2488], ["N", 1.0, 0.3333, 0.2488], ["H", 0.3333, 1.0, 0.2718], ["H", 0.1667, 0.1667, 0.2718], ["H", 0.3333, 0.5, 0.2718], ["H", 0.5, 0.8333, 0.2718], ["H", 0.6667, 0.6667, 0.2718], ["H", 0.6667, 0.1667, 0.2718], ["H", 0.8333, 0.5, 0.2718], ["H", 0.0, 0.8333, 0.2718], ["H", 1.0, 0.3333, 0.2718], ["O", 0.7858, 0.7501, 0.8023], ["O", 0.6633, 0.083, 0.7341], ["Hf", 0.7281, 0.0216, 0.9308], ["O", 0.4278, 0.4254, 0.9148], ["O", 0.254, 0.979, 0.7222], ["Be", 0.3445, 0.4231, 0.8417], ["Hf", 0.8947, 0.3813, 0.9112], ["O", 0.625, 0.3114, 0.6728], ["O", 0.5368, 0.7003, 0.775], ["Be", 0.558, 0.8889, 0.6877], ["O", 0.7411, 0.4912, 0.7616], ["O", 0.562, 0.9594, 0.9039], ["O", 0.9028, 0.1914, 0.8983], ["Hf", 0.7043, 0.6481, 0.7623], ["O", 0.1264, 0.6463, 0.7222], ["O", 0.9407, 0.1371, 0.7783], ["Be", 0.0217, 0.2595, 0.7539], ["O", 0.2379, 0.8935, 0.956], ["O", 0.9986, 0.0603, 0.8289], ["O", 0.7167, 0.2602, 0.7827], ["O", 0.8261, 0.6183, 0.9597], ["O", 0.0773, 0.7661, 0.835], ["Hf", 0.7168, 0.2665, 0.831], ["Be", 0.8774, 0.6729, 0.9267], ["Hf", 0.6219, 0.9066, 0.7523], ["Be", 0.9771, 0.1452, 0.6882], ["O", 0.0968, 0.4273, 0.9149], ["Be", 0.3271, 0.0405, 0.7931], ["O", 0.6596, 0.8329, 0.9549], ["O", 0.4771, 0.4529, 0.6771], ["O", 0.8522, 0.3811, 0.866], ["O", 0.6454, 0.3273, 0.9626], ["O", 0.3946, 0.7625, 0.8265], ["Hf", 0.3779, 0.1222, 0.8526], ["O", 0.4934, 0.8056, 0.7174], ["O", 0.439, 0.682, 0.9048], ["O", 0.2606, 0.8817, 0.7826], ["O", 0.7921, 0.9017, 0.7414], ["O", 0.4976, 0.5074, 0.9642], ["Be", 0.5662, 0.1071, 0.8982], ["O", 0.8482, 0.9589, 0.9078], ["O", 0.0377, 0.5412, 0.6729], ["O", 0.3453, 0.2072, 0.9584], ["O", 0.1932, 0.191, 0.9041], ["O", 0.9469, 0.9857, 0.676], ["Hf", 0.3507, 0.495, 0.7767], ["O", 0.7001, 0.2117, 0.9197], ["Be", 0.9792, 0.466, 0.8451], ["Be", 0.3238, 0.3394, 0.8897], ["Be", 0.8175, 0.0872, 0.8022], ["O", 0.3369, 0.1587, 0.7692], ["O", 0.2194, 0.0462, 0.8197], ["Be", 0.3475, 0.1477, 0.7322], ["O", 0.498, 0.5536, 0.8312], ["O", 0.4368, 0.0927, 0.9198], ["Hf", 0.9739, 0.8632, 0.8214], ["O", 0.0113, 0.8386, 0.9173], ["Be", 0.5442, 0.4413, 0.8372], ["O", 0.318, 0.65, 0.6734], ["Be", 0.939, 0.0219, 0.7531], ["Be", 0.1845, 0.6765, 0.685], ["Hf", 0.2449, 0.5709, 0.8892], ["Be", 0.235, 0.1996, 0.6829], ["Hf", 0.4475, 0.6094, 0.7], ["O", 0.6963, 0.8784, 0.8547], ["O", 0.6738, 0.9537, 0.7959], ["Be", 0.5334, 0.3479, 0.6942], ["O", 0.2128, 0.3499, 0.9592], ["Hf", 0.5747, 0.7681, 0.822], ["O", 0.9268, 0.8478, 0.8648], ["Be", 0.9811, 0.5129, 0.7048], ["Hf", 0.1497, 0.1593, 0.7955], ["Hf", 0.7021, 0.2128, 0.7007], ["Hf", 0.2055, 0.7095, 0.8098], ["Be", 0.7901, 0.4632, 0.96], ["O", 0.5512, 0.0134, 0.6743], ["O", 0.8282, 0.6744, 0.6718], ["O", 0.6314, 0.6474, 0.72], ["O", 0.8489, 0.1791, 0.6769], ["Hf", 0.0771, 0.7657, 0.882], ["O", 0.5267, 0.2579, 0.7254], ["O", 0.9198, 0.443, 0.9578], ["O", 0.2067, 0.8254, 0.6725], ["O", 0.0621, 0.0519, 0.9556], ["Hf", 0.8146, 0.8006, 0.6985], ["O", 0.8809, 0.1635, 0.9588], ["Be", 0.172, 0.2376, 0.7291], ["O", 0.632, 0.3957, 0.8201], ["O", 0.0255, 0.6548, 0.7781], ["Hf", 0.5558, 0.301, 0.7749], ["O", 0.5555, 0.0281, 0.9605], ["O", 0.2366, 0.7529, 0.9009], ["O", 0.5682, 0.1563, 0.8647], ["O", 0.0091, 0.1509, 0.7249], ["O", 0.0345, 0.4028, 0.7501], ["O", 0.0414, 0.9671, 0.7713], ["O", 0.4741, 0.1296, 0.811], ["O", 0.8154, 0.1494, 0.8335], ["Hf", 0.8933, 0.4438, 0.7693], ["Hf", 0.1062, 0.8154, 0.7477], ["Be", 0.2547, 0.9679, 0.6877], ["O", 0.1301, 0.5804, 0.8528], ["Hf", 0.871, 0.0431, 0.8643], ["O", 0.509, 0.4588, 0.7693], ["O", 0.9312, 0.5856, 0.9049], ["O", 0.8445, 0.3972, 0.7183], ["O", 0.7471, 0.6826, 0.9102], ["O", 0.9253, 0.4272, 0.8133], ["Be", 0.5774, 0.1817, 0.9443], ["Be", 0.3763, 0.365, 0.9485], ["Be", 0.1759, 0.5505, 0.7439], ["O", 0.2615, 0.357, 0.8123], ["O", 0.9093, 0.7517, 0.7328], ["O", 0.2334, 0.9805, 0.8813], ["O", 0.2879, 0.2317, 0.7146], ["O", 0.6355, 0.8082, 0.6739], ["O", 0.4116, 0.3177, 0.857], ["O", 0.3062, 0.5238, 0.7314], ["Be", 0.8722, 0.8335, 0.9004], ["O", 0.3543, 0.7106, 0.9599], ["O", 0.2662, 0.4223, 0.8698], ["Hf", 0.5627, 0.6325, 0.9279], ["O", 0.2385, 0.5981, 0.7786], ["Hf", 0.2241, 0.0408, 0.9287], ["Hf", 0.3892, 0.8602, 0.9325], ["Hf", 0.0614, 0.2152, 0.9322], ["O", 0.1345, 0.2542, 0.6727], ["O", 0.2764, 0.0984, 0.6684], ["O", 0.189, 0.2978, 0.7606]]}, "structure_after_r2scan": {"lattice_angstrom": [[9.567, 5.524, 0.0], [-9.567, 5.524, 0.0], [0.0, 0.0, 44.336]], "sites_fractional": [["Ga", 0.9987, 0.4986, 0.633], ["Ga", 0.1678, 0.8282, 0.632], ["Ga", 0.9922, 0.9941, 0.6346], ["Ga", 0.1583, 0.3214, 0.6333], ["Ga", 0.3266, 0.6602, 0.6316], ["Ga", 0.3242, 0.1521, 0.6293], ["Ga", 0.4941, 0.4872, 0.6344], ["Ga", 0.6596, 0.8256, 0.6319], ["Ga", 0.5028, 0.9985, 0.6333], ["Ga", 0.6587, 0.3291, 0.6318], ["Ga", 0.8307, 0.6622, 0.6319], ["Ga", 0.8308, 0.1644, 0.6343], ["N", 0.1632, 0.6617, 0.6168], ["N", 0.3361, 0.9924, 0.6172], ["N", 0.158, 0.1568, 0.6171], ["N", 0.3284, 0.491, 0.6199], ["N", 0.4949, 0.8282, 0.6182], ["N", 0.4911, 0.3246, 0.6176], ["N", 0.6588, 0.6575, 0.6186], ["N", 0.8268, 0.9956, 0.6189], ["N", 0.6673, 0.1663, 0.6185], ["N", 0.8292, 0.4946, 0.6187], ["N", 0.0001, 0.8319, 0.6192], ["N", 0.9971, 0.3304, 0.6191], ["Ga", 0.1663, 0.6662, 0.5737], ["Ga", 0.3343, 0.9986, 0.5737], ["Ga", 0.1648, 0.1653, 0.5739], ["Ga", 0.3328, 0.4984, 0.575], ["Ga", 0.4993, 0.8331, 0.5743], ["Ga", 0.4991, 0.333, 0.5739], ["Ga", 0.6652, 0.6652, 0.5745], ["Ga", 0.833, 0.0, 0.5747], ["Ga", 0.6672, 0.1665, 0.5745], ["Ga", 0.8333, 0.4994, 0.5745], ["Ga", 0.0006, 0.8343, 0.5748], ["Ga", 0.9997, 0.3331, 0.5748], ["N", 0.0, 0.5, 0.5598], ["N", 0.1667, 0.8333, 0.5598], ["N", 0.0, 0.0, 0.5598], ["N", 0.1667, 0.3333, 0.5598], ["N", 0.3333, 0.6667, 0.5598], ["N", 0.3333, 0.1667, 0.5598], ["N", 0.5, 0.5, 0.5598], ["N", 0.6667, 0.8333, 0.5598], ["N", 0.5, 0.0, 0.5598], ["N", 0.6667, 0.3333, 0.5598], ["N", 0.8333, 0.6667, 0.5598], ["N", 0.8333, 0.1667, 0.5598], ["Ga", 0.0, 0.5, 0.5157], ["Ga", 0.1667, 0.8333, 0.5157], ["Ga", 0.0, 0.0, 0.5157], ["Ga", 0.1667, 0.3333, 0.5157], ["Ga", 0.3333, 0.6667, 0.5157], ["Ga", 0.3333, 0.1667, 0.5157], ["Ga", 0.5, 0.5, 0.5157], ["Ga", 0.6667, 0.8333, 0.5157], ["Ga", 0.5, 0.0, 0.5157], ["Ga", 0.6667, 0.3333, 0.5157], ["Ga", 0.8333, 0.6667, 0.5157], ["Ga", 0.8333, 0.1667, 0.5157], ["N", 0.1667, 0.6667, 0.5012], ["N", 0.3333, 1.0, 0.5012], ["N", 0.1667, 0.1667, 0.5012], ["N", 0.3333, 0.5, 0.5012], ["N", 0.5, 0.8333, 0.5012], ["N", 0.5, 0.3333, 0.5012], ["N", 0.6667, 0.6667, 0.5012], ["N", 0.8333, 1.0, 0.5012], ["N", 0.6667, 0.1667, 0.5012], ["N", 0.8333, 0.5, 0.5012], ["N", 0.0, 0.8333, 0.5012], ["N", 1.0, 0.3333, 0.5012], ["Ga", 0.1667, 0.6667, 0.4571], ["Ga", 0.3333, 1.0, 0.4571], ["Ga", 0.1667, 0.1667, 0.4571], ["Ga", 0.3333, 0.5, 0.4571], ["Ga", 0.5, 0.8333, 0.4571], ["Ga", 0.5, 0.3333, 0.4571], ["Ga", 0.6667, 0.6667, 0.4571], ["Ga", 0.8333, 1.0, 0.4571], ["Ga", 0.6667, 0.1667, 0.4571], ["Ga", 0.8333, 0.5, 0.4571], ["Ga", 0.0, 0.8333, 0.4571], ["Ga", 1.0, 0.3333, 0.4571], ["N", 0.0, 0.5, 0.4427], ["N", 0.1667, 0.8333, 0.4427], ["N", 0.0, 0.0, 0.4427], ["N", 0.1667, 0.3333, 0.4427], ["N", 0.3333, 0.6667, 0.4427], ["N", 0.3333, 0.1667, 0.4427], ["N", 0.5, 0.5, 0.4427], ["N", 0.6667, 0.8333, 0.4427], ["N", 0.5, 0.0, 0.4427], ["N", 0.6667, 0.3333, 0.4427], ["N", 0.8333, 0.6667, 0.4427], ["N", 0.8333, 0.1667, 0.4427], ["Ga", 0.0, 0.5, 0.3985], ["Ga", 0.1667, 0.8333, 0.3985], ["Ga", 0.0, 0.0, 0.3985], ["Ga", 0.1667, 0.3333, 0.3985], ["Ga", 0.3333, 0.6667, 0.3985], ["Ga", 0.3333, 0.1667, 0.3985], ["Ga", 0.5, 0.5, 0.3985], ["Ga", 0.6667, 0.8333, 0.3985], ["Ga", 0.5, 0.0, 0.3985], ["Ga", 0.6667, 0.3333, 0.3985], ["Ga", 0.8333, 0.6667, 0.3985], ["Ga", 0.8333, 0.1667, 0.3985], ["N", 0.1667, 0.6667, 0.3841], ["N", 0.3333, 1.0, 0.3841], ["N", 0.1667, 0.1667, 0.3841], ["N", 0.3333, 0.5, 0.3841], ["N", 0.5, 0.8333, 0.3841], ["N", 0.5, 0.3333, 0.3841], ["N", 0.6667, 0.6667, 0.3841], ["N", 0.8333, 1.0, 0.3841], ["N", 0.6667, 0.1667, 0.3841], ["N", 0.8333, 0.5, 0.3841], ["N", 0.0, 0.8333, 0.3841], ["N", 1.0, 0.3333, 0.3841], ["H", 0.3333, 1.0, 0.3611], ["H", 0.1667, 0.1667, 0.3611], ["H", 0.3333, 0.5, 0.3611], ["H", 0.5, 0.8333, 0.3611], ["H", 0.6667, 0.6667, 0.3611], ["H", 0.6667, 0.1667, 0.3611], ["H", 0.8333, 0.5, 0.3611], ["H", 0.0, 0.8333, 0.3611], ["H", 1.0, 0.3333, 0.3611], ["Ga", 0.994, 0.4973, 0.9975], ["Ga", 0.1781, 0.8433, 0.9969], ["Ga", 0.0103, 0.0115, 0.997], ["Ga", 0.1774, 0.3425, 0.0006], ["Ga", 0.3358, 0.6729, 0.0003], ["Ga", 0.3372, 0.1767, 0.9998], ["Ga", 0.5055, 0.5081, 0.0048], ["Ga", 0.6673, 0.837, 0.9981], ["Ga", 0.5095, 0.0058, 0.0016], ["Ga", 0.6595, 0.3301, 0.0044], ["Ga", 0.8375, 0.6713, 0.0001], ["Ga", 0.843, 0.1731, 0.0005], ["N", 0.1621, 0.6686, 0.0122], ["N", 0.3414, 0.0091, 0.0139], ["N", 0.1701, 0.1725, 0.0152], ["N", 0.3366, 0.5093, 0.0161], ["N", 0.5049, 0.8378, 0.0153], ["N", 0.4984, 0.3374, 0.0171], ["N", 0.6751, 0.6773, 0.0148], ["N", 0.8383, 0.0017, 0.0128], ["N", 0.6763, 0.1713, 0.0158], ["N", 0.8324, 0.5015, 0.0152], ["N", 0.0081, 0.8414, 0.0114], ["N", 0.0077, 0.3405, 0.0138], ["Ga", 0.1652, 0.6668, 0.0572], ["Ga", 0.3341, 0.0013, 0.058], ["Ga", 0.1668, 0.1671, 0.0585], ["Ga", 0.3326, 0.501, 0.0593], ["Ga", 0.501, 0.8335, 0.0587], ["Ga", 0.4987, 0.3328, 0.06], ["Ga", 0.6688, 0.6694, 0.0587], ["Ga", 0.8341, 0.9994, 0.0575], ["Ga", 0.6682, 0.1667, 0.0593], ["Ga", 0.8341, 0.5007, 0.0587], ["Ga", 0.0019, 0.8353, 0.0571], ["Ga", 0.0013, 0.3349, 0.0581], ["N", 0.0, 0.5, 0.073], ["N", 0.1667, 0.8333, 0.073], ["N", 0.0, 0.0, 0.073], ["N", 0.1667, 0.3333, 0.073], ["N", 0.3333, 0.6667, 0.073], ["N", 0.3333, 0.1667, 0.073], ["N", 0.5, 0.5, 0.073], ["N", 0.6667, 0.8333, 0.073], ["N", 0.5, 0.0, 0.073], ["N", 0.6667, 0.3333, 0.073], ["N", 0.8333, 0.6667, 0.073], ["N", 0.8333, 0.1667, 0.073], ["Ga", 0.0, 0.5, 0.1172], ["Ga", 0.1667, 0.8333, 0.1172], ["Ga", 0.0, 0.0, 0.1172], ["Ga", 0.1667, 0.3333, 0.1172], ["Ga", 0.3333, 0.6667, 0.1172], ["Ga", 0.3333, 0.1667, 0.1172], ["Ga", 0.5, 0.5, 0.1172], ["Ga", 0.6667, 0.8333, 0.1172], ["Ga", 0.5, 0.0, 0.1172], ["Ga", 0.6667, 0.3333, 0.1172], ["Ga", 0.8333, 0.6667, 0.1172], ["Ga", 0.8333, 0.1667, 0.1172], ["N", 0.1667, 0.6667, 0.1316], ["N", 0.3333, 1.0, 0.1316], ["N", 0.1667, 0.1667, 0.1316], ["N", 0.3333, 0.5, 0.1316], ["N", 0.5, 0.8333, 0.1316], ["N", 0.5, 0.3333, 0.1316], ["N", 0.6667, 0.6667, 0.1316], ["N", 0.8333, 1.0, 0.1316], ["N", 0.6667, 0.1667, 0.1316], ["N", 0.8333, 0.5, 0.1316], ["N", 0.0, 0.8333, 0.1316], ["N", 1.0, 0.3333, 0.1316], ["Ga", 0.1667, 0.6667, 0.1757], ["Ga", 0.3333, 1.0, 0.1757], ["Ga", 0.1667, 0.1667, 0.1757], ["Ga", 0.3333, 0.5, 0.1757], ["Ga", 0.5, 0.8333, 0.1757], ["Ga", 0.5, 0.3333, 0.1757], ["Ga", 0.6667, 0.6667, 0.1757], ["Ga", 0.8333, 1.0, 0.1757], ["Ga", 0.6667, 0.1667, 0.1757], ["Ga", 0.8333, 0.5, 0.1757], ["Ga", 0.0, 0.8333, 0.1757], ["Ga", 1.0, 0.3333, 0.1757], ["N", 0.0, 0.5, 0.1902], ["N", 0.1667, 0.8333, 0.1902], ["N", 0.0, 0.0, 0.1902], ["N", 0.1667, 0.3333, 0.1902], ["N", 0.3333, 0.6667, 0.1902], ["N", 0.3333, 0.1667, 0.1902], ["N", 0.5, 0.5, 0.1902], ["N", 0.6667, 0.8333, 0.1902], ["N", 0.5, 0.0, 0.1902], ["N", 0.6667, 0.3333, 0.1902], ["N", 0.8333, 0.6667, 0.1902], ["N", 0.8333, 0.1667, 0.1902], ["Ga", 0.0, 0.5, 0.2343], ["Ga", 0.1667, 0.8333, 0.2343], ["Ga", 0.0, 0.0, 0.2343], ["Ga", 0.1667, 0.3333, 0.2343], ["Ga", 0.3333, 0.6667, 0.2343], ["Ga", 0.3333, 0.1667, 0.2343], ["Ga", 0.5, 0.5, 0.2343], ["Ga", 0.6667, 0.8333, 0.2343], ["Ga", 0.5, 0.0, 0.2343], ["Ga", 0.6667, 0.3333, 0.2343], ["Ga", 0.8333, 0.6667, 0.2343], ["Ga", 0.8333, 0.1667, 0.2343], ["N", 0.1667, 0.6667, 0.2488], ["N", 0.3333, 1.0, 0.2488], ["N", 0.1667, 0.1667, 0.2488], ["N", 0.3333, 0.5, 0.2488], ["N", 0.5, 0.8333, 0.2488], ["N", 0.5, 0.3333, 0.2488], ["N", 0.6667, 0.6667, 0.2488], ["N", 0.8333, 1.0, 0.2488], ["N", 0.6667, 0.1667, 0.2488], ["N", 0.8333, 0.5, 0.2488], ["N", 0.0, 0.8333, 0.2488], ["N", 1.0, 0.3333, 0.2488], ["H", 0.3333, 1.0, 0.2718], ["H", 0.1667, 0.1667, 0.2718], ["H", 0.3333, 0.5, 0.2718], ["H", 0.5, 0.8333, 0.2718], ["H", 0.6667, 0.6667, 0.2718], ["H", 0.6667, 0.1667, 0.2718], ["H", 0.8333, 0.5, 0.2718], ["H", 0.0, 0.8333, 0.2718], ["H", 1.0, 0.3333, 0.2718], ["O", 0.7764, 0.7522, 0.803], ["O", 0.6577, 0.0855, 0.7345], ["Hf", 0.7219, 0.0255, 0.931], ["O", 0.4216, 0.43, 0.9148], ["O", 0.2494, 0.9808, 0.7227], ["Be", 0.3387, 0.4263, 0.842], ["Hf", 0.8886, 0.3849, 0.9111], ["O", 0.6204, 0.3102, 0.6728], ["O", 0.5275, 0.7022, 0.7756], ["Be", 0.5492, 0.8855, 0.6877], ["O", 0.7324, 0.494, 0.762], ["O", 0.5574, 0.9635, 0.9037], ["O", 0.8978, 0.1967, 0.8982], ["Hf", 0.6947, 0.6503, 0.763], ["O", 0.1198, 0.6459, 0.7223], ["O", 0.9302, 0.1375, 0.7786], ["Be", 0.0125, 0.2605, 0.7543], ["O", 0.2323, 0.8967, 0.9562], ["O", 0.9905, 0.0619, 0.8293], ["O", 0.7092, 0.2635, 0.783], ["O", 0.8201, 0.6205, 0.9599], ["O", 0.0702, 0.7699, 0.8356], ["Hf", 0.709, 0.2705, 0.8313], ["Be", 0.8688, 0.6763, 0.9268], ["Hf", 0.6126, 0.9078, 0.7527], ["Be", 0.9715, 0.1455, 0.6884], ["O", 0.091, 0.431, 0.9152], ["Be", 0.3195, 0.0443, 0.794], ["O", 0.6535, 0.8363, 0.9552], ["O", 0.4723, 0.4511, 0.6772], ["O", 0.844, 0.3845, 0.8661], ["O", 0.6421, 0.3304, 0.9629], ["O", 0.3833, 0.7602, 0.8275], ["Hf", 0.3708, 0.1257, 0.8531], ["O", 0.4873, 0.8049, 0.7176], ["O", 0.4281, 0.6877, 0.9064], ["O", 0.2521, 0.8851, 0.7838], ["O", 0.7822, 0.9016, 0.7421], ["O", 0.4921, 0.5119, 0.9644], ["Be", 0.5608, 0.1107, 0.8983], ["O", 0.8441, 0.9652, 0.9081], ["O", 0.0342, 0.5411, 0.673], ["O", 0.3417, 0.212, 0.9587], ["O", 0.1894, 0.1958, 0.9044], ["O", 0.9422, 0.9857, 0.6764], ["Hf", 0.3406, 0.4962, 0.7769], ["O", 0.6946, 0.2154, 0.9197], ["Be", 0.9697, 0.4696, 0.8452], ["Be", 0.3179, 0.3432, 0.8897], ["Be", 0.8068, 0.0903, 0.8022], ["O", 0.3296, 0.1608, 0.7697], ["O", 0.2121, 0.0504, 0.8204], ["Be", 0.3406, 0.1495, 0.7327], ["O", 0.4918, 0.5571, 0.8322], ["O", 0.4328, 0.0973, 0.9201], ["Hf", 0.9647, 0.8644, 0.8221], ["O", 0.002, 0.8405, 0.9178], ["Be", 0.5381, 0.4454, 0.8378], ["O", 0.3146, 0.6528, 0.6735], ["Be", 0.929, 0.0228, 0.7536], ["Be", 0.1791, 0.6776, 0.6854], ["Hf", 0.2363, 0.5741, 0.8891], ["Be", 0.2295, 0.2, 0.6834], ["Hf", 0.4399, 0.6074, 0.7003], ["O", 0.688, 0.8809, 0.855], ["O", 0.6629, 0.9564, 0.7963], ["Be", 0.5295, 0.348, 0.6941], ["O", 0.2076, 0.3526, 0.9592], ["Hf", 0.566, 0.7707, 0.8225], ["O", 0.9183, 0.8504, 0.8652], ["Be", 0.9763, 0.5144, 0.7049], ["Hf", 0.1414, 0.1616, 0.7961], ["Hf", 0.6979, 0.2124, 0.7007], ["Hf", 0.1948, 0.7095, 0.8102], ["Be", 0.7864, 0.4668, 0.9601], ["O", 0.5458, 0.0122, 0.6745], ["O", 0.8226, 0.6752, 0.6722], ["O", 0.6234, 0.648, 0.7204], ["O", 0.8447, 0.1795, 0.677], ["Hf", 0.068, 0.7686, 0.8825], ["O", 0.5181, 0.2595, 0.7255], ["O", 0.9154, 0.4461, 0.958], ["O", 0.2011, 0.8262, 0.6731], ["O", 0.0585, 0.0557, 0.9559], ["Hf", 0.8074, 0.8003, 0.6989], ["O", 0.8767, 0.1662, 0.959], ["Be", 0.1627, 0.2394, 0.7294], ["O", 0.6252, 0.4001, 0.8204], ["O", 0.0177, 0.6586, 0.778], ["Hf", 0.5479, 0.3038, 0.7751], ["O", 0.5509, 0.0308, 0.9606], ["O", 0.2265, 0.7543, 0.9015], ["O", 0.5614, 0.161, 0.8651], ["O", 0.0, 0.1517, 0.7252], ["O", 0.0259, 0.4039, 0.7506], ["O", 0.0331, 0.9693, 0.7716], ["O", 0.4665, 0.1325, 0.8115], ["O", 0.808, 0.1533, 0.8335], ["Hf", 0.8847, 0.447, 0.7692], ["Hf", 0.0987, 0.8216, 0.7487], ["Be", 0.2514, 0.9693, 0.6882], ["O", 0.1201, 0.582, 0.8531], ["Hf", 0.8627, 0.0467, 0.8642], ["O", 0.5, 0.4612, 0.7703], ["O", 0.9212, 0.5878, 0.9052], ["O", 0.8379, 0.3987, 0.718], ["O", 0.7391, 0.6886, 0.9106], ["O", 0.918, 0.4341, 0.8133], ["Be", 0.5729, 0.186, 0.9442], ["Be", 0.3709, 0.3694, 0.9485], ["Be", 0.1675, 0.5518, 0.744], ["O", 0.2539, 0.3593, 0.8129], ["O", 0.9021, 0.7542, 0.7332], ["O", 0.2267, 0.9832, 0.8817], ["O", 0.2776, 0.2306, 0.7154], ["O", 0.6293, 0.8073, 0.6741], ["O", 0.4052, 0.3213, 0.8574], ["O", 0.2979, 0.5237, 0.7315], ["Be", 0.8654, 0.8387, 0.9008], ["O", 0.3492, 0.7152, 0.9607], ["O", 0.2614, 0.4274, 0.8701], ["Hf", 0.5544, 0.6357, 0.9281], ["O", 0.2306, 0.6012, 0.7786], ["Hf", 0.2201, 0.0447, 0.929], ["Hf", 0.3833, 0.8602, 0.9321], ["Hf", 0.0559, 0.2187, 0.9319], ["O", 0.1294, 0.2547, 0.673], ["O", 0.2742, 0.1008, 0.6691], ["O", 0.179, 0.2985, 0.761]]}, "definitions": "The barrier for holes is the channel's valence edge less the insulator's, and that for electrons is the insulator's conduction edge less the channel's. By our own rule, the glass's valence edge passes over one filled level for every 20 anions, which in oxides usually puts it 0.2 to 0.7 eV under the highest, and with nitrogen can put it further. Its conduction edge passes over up to as many empty levels that are spread over fewer than ten atoms.", "run_times": ["r²SCAN and HSE06 on the channel's crystal (4 atoms): 11 s on 16 vCPUs (Intel Xeon).", "melt, quench and vibrations of the glass with PET-MAD, 6 runs (115 atoms): 3,082 to 3,896 s each on 4 vCPUs (AMD EPYC).", "r²SCAN relaxation of the glass in the DFT code, 6 runs (115 atoms): 161 to 520 s each on 16 vCPUs (AMD EPYC, Intel Xeon).", "levels of the glass in the DFT code, once with HSE06 and twice with dielectric-dependent PBE0, 6 runs (115 atoms): 367 to 739 s each on 16 vCPUs (AMD EPYC, Intel Xeon).", "melt and quench of the insulator on the channel with PET-MAD, 10 runs (297 atoms): 761 to 1,941 s each on 16 vCPUs (AMD EPYC, Intel Xeon).", "r²SCAN relaxation of the stack in the DFT code, 10 runs (387 atoms): 468 to 1,566 s each on 16 vCPUs (AMD EPYC, Intel Xeon)."]}